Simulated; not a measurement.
{"film": "amorphous In–Ga–Zn oxide (In:Ga:Zn = 5:1:6)", "defect": "one N in place of an O", "series": "N atoms in place of O in amorphous In–Ga–Zn oxide (In:Ga:Zn = 5:1:6), from site to site", "method": "Plane-wave PAW DFT in our DFT code, at the one k-point (¼, ¼, ¼) and at the film's own fixed lattice. r²SCAN found the structures, with the middle of a smooth cutoff at 330 eV in the searches and then at 540 eV. HSE06, DD-PBE0 and HISS are single points at those structures, at 510 eV. DD-PBE0 has 1/ε∞ = 0.256 of exact exchange, by the film's calculated ε∞, and HISS is a double range-separated hybrid. An even number of electrons was relaxed without spin, and then tested for a lower magnetic state in r²SCAN, but not in the hybrids. \"HSE06, relaxed\" is no single point, but has each structure converged again in HSE06. At each charge DFT relaxed starting structures about the site. Where a first round of those gave a form of the wanted sort, with an even number of electrons, a learned potential proposed more. The lowest form of that sort was taken, which needn't be the lowest in the cell. Where hops were searched, it then settled, step by step, into any lower minimum that it reaches with its charge kept, either over less than 0.2 eV or, if that minimum is no hop away, by a way no higher than its lowest hop. The film wasn't annealed about it. At −1 it's the ion N³⁻ at the chosen O's site, or within 2.5 Å of it. At 0 that N has one hole, and at +1 it's bonded to a neighbouring O, wherever the two then lie. A lone N with two holes, or one that is bonded to several O, wasn't searched. A single hole counts as trapped if two atoms have at least 0.45 of its spin in r²SCAN, by Hirshfeld's moments. r²SCAN tends to spread a hole, and to distort the film too little about it. It may find none where a hybrid would, and the hybrids' single points may bind one too weakly. That, or a missed form, would make the correlation energy U too low. A formation energy has the Fermi level at the same method's conduction edge, counts N from ½N₂ and O from ½O₂ at rest, and has Kumagai and Oba's correction for a charge's images. A level (q/q′) is the Fermi level at which those charges' lowest forms tie. Unless they say otherwise, levels are counted from the same method's conduction edge in the perfect cell, with its atoms at rest, so a positive one is in the band. The valence edge is that cell's highest filled level, and a level under it means that the holes would rather be in the band. Two charges' forms may lie at different places, and what is calculated from both then includes the energy of that move. The edges are from a 2×2×2 mesh through Γ. Electrons that spread over more than a quarter of the atoms are the band's, and give no value. Atoms' charges and spins, lengths and harmonic wavenumbers are r²SCAN's, the last with all but the defect's own atoms held. A free energy adds the ideal gases, those atoms' modes and an O₂'s spin states, less the chosen O's three modes for each O of the film that those atoms include or replace, and no other change in the film's vibrations or edges. To see whether the glass itself had relaxed, each of r²SCAN's forms was undone and relaxed, which can miss a gain. A form one hop away wasn't, and may include one. It's the end of a hop that was recorded, and others may end lower. In, Ga and Zn count as bonded to O, F or N within 2.65, 2.35 and 2.5 Å, and to Cl within 0.35 more. Two anions are bonded within 2.1 Å, or 2.3 with Cl. A metal's count of O leaves out an added O₂. Its bond to O is broken or made if it passes that length by 0.15 Å on both sides. Coordinates are in Å from the middle of the defect's anions, or from the O that has most of a lone hole, as are a form's distances to the chosen site and to other forms. The film's change leaves out any atom that is added or taken out, with its bonds.", "film's_making": "The film is modelled by 7 cubic, periodic and stoichiometric cells of 162 atoms, with no surface and no hydrogen of their own. A learned potential cooled each from a melt, at 10 K/ps from 1,900 to 700 K, at no pressure. 1 more of this film's cells was dropped for beginning to crystallise. r²SCAN relaxed the cells to zero pressure, though a cube keeps a shear stress of about 1 GPa, and aged them: it put a vacancy (neutral, and +2) or a proton at each O, or a hydride beside each metal atom, relaxed, undid that and relaxed again, and kept any form that was over 0.04 eV lower with no O–O or metal–metal bond. A wider search can still find lower ones. A sputtered or ALD film isn't made so, and its structure may differ.", "known_errors": "At 30 sites of ten such defects in three compositions, r²SCAN's search was repeated with up to twice the starts and other random shakes. Of their 55 forms, 51 kept their energy within 0.05 eV. The other four differed by 0.3 to 0.5 eV (20 to 35% of r²SCAN's mean gap), two each way, so a search can miss a lower form. In cells four times as large, relaxed again in r²SCAN at the lower cutoff and with no new search, 55 formation energies moved by 0.13 eV, and 39 levels by 0.12 (root mean squares; both about 9% of that gap). Those of charged added O, of two holes and of two trapped electrons moved by up to 0.5. At the same structures, 16 r²SCAN levels differed in VASP by 0.04 eV, and 47 formation energies by 0.08 (root mean squares; 3 and 6% of that gap). From each method's conduction edge, 27 two-electron levels of added O, and of N, F or Cl in an O's place, lay on average 0.60 eV higher in r²SCAN than in the RPA with G₀W₀'s edge, and 0.42 higher in HSE06 (20 and 14% of G₀W₀'s gap). DD-PBE0's and HISS's differed from the RPA's by 2 and 4% of it (root mean squares).", "lab_check": "No energy or level of this defect in an amorphous film was compared with a measurement, so those and their trends with composition are unchecked. In crystals, the enthalpies of making Zn₃N₂, GaN and InN from their metals' oxides and N₂, with O₂ given off, were compared with measured ones, at 298 K and with r²SCAN's harmonic modes. HSE06's were 8% too low (0.39 eV for each N; a root mean square), which misses our bar of 0.2 eV, DD-PBE0's 8%, r²SCAN's 6% and HISS's 3%. HSE06's changes between metals were off by 22% of the measured changes, within our bar of 50%. In crystalline ZnO, the (0/−1) level's depth under the conduction edge was compared with a measured optical threshold. HSE06's was 45% too shallow (0.95 eV), which misses our bar of 0.3 eV, r²SCAN's 72%, DD-PBE0's 30% and HISS's 27%, though a threshold can overstate a level's depth. There HSE06 puts most of the neutral form's hole on N, as is observed. The level's change between oxides is unchecked. HSE06's gap of amorphous InGaZnO₄ is 21% under measured ones, and DD-PBE0's and HISS's are 8 to 9% over.", "cell": {"atoms": "In30 Ga6 Zn36 O90", "side_Å": 12.78, "film's_density_g/cm³": 6.14}, "site": "cell 5, site 148 (In2Zn2), an O that was chosen at random, apart from its cell's others", "that_O_in_the_perfect_film": {"its_metals_(and_how_many_O_each_has)": "Zn at 1.97 Å (4 O), In at 2.05 Å (4 O), In at 2.12 Å (5 O), Zn at 2.33 Å (5 O)", "Bader_charge_e": -1.26, "electron's_potential_energy_over_the_mean_at_O_eV": -0.22, "atoms_within_3.5_Å_of_it_xyz": "O 0.00 0.00 0.00; Zn 0.43 1.91 0.23; In -1.67 -0.53 -1.06; In 1.82 -1.00 -0.45; Zn 0.29 -0.55 2.24; O 2.11 -0.23 1.50; O 0.50 2.25 -1.87; O -1.59 -0.15 2.51; O 0.93 -2.86 -0.48; O 1.80 -0.47 -2.53; O -1.24 2.90 0.43; O -3.23 0.36 0.02; O 2.08 2.69 0.79"}, "cell's_gap_eV": {"r²SCAN": 1.11, "HSE06": 2.16, "DD-PBE0": 2.91, "HISS": 3.03, "HSE06, relaxed": 2.22}, "calculated_static_permittivity_in_the_correction": 13.6, "charges": [{"charge": "+1", "starting_structures": "33", "it_is": "N bonded to an O", "bonds": ["O–N at 1.524 Å"], "its_anions": [{"atom": "O", "its_metals_(and_how_many_O_each_has)": "Ga at 1.90 Å (4 O), In at 2.35 Å (5 O)", "Bader_charge_e": -0.92}, {"atom": "N", "its_metals_(and_how_many_O_each_has)": "Zn at 1.98 Å (4 O), In at 2.15 Å (3 O), In at 2.23 Å (4 O)", "Bader_charge_e": -0.83}], "from_the_chosen_site_Å": 1.81, "film's_change": {"furthest_move": "O by 0.59 Å", "move_over_0.5_Å": "1 O and 1 Zn", "bonds_broken": "2 Zn–O", "bonds_made": "1 Zn–O"}, "atoms_within_3.5_Å_xyz": "O 0.05 0.51 -0.56; N -0.05 -0.51 0.56; Zn 0.17 0.66 2.15; Ga 1.11 -0.15 -1.99; In -1.85 -1.61 0.17; In 1.58 -2.02 0.78; In -1.57 2.18 -0.21; O 1.64 -1.78 -1.38; O -1.48 1.77 1.85; O -2.10 -1.64 -1.84; O 1.88 1.57 2.13; Zn 1.43 2.64 -1.40; O 1.55 -1.24 2.75", "its_own_atoms'_wavenumbers_cm⁻¹": [753, 595, 556, 469, 314, 244], "formation_energy_eV": {"r²SCAN": 4.99, "HSE06": 5.19, "DD-PBE0": 5.54, "HISS": 5.87, "HSE06, relaxed": 5.2}, "of_which_the_images'_correction_in_r²SCAN_eV": 0.09, "to_add_for_a_free_energy_eV": {"against": "1 bar of N₂ and 0.2 bar of O₂"}}, {"charge": "0", "starting_structures": "7, of which 1 shared their charge with a band, or had no bond to hold it", "its_anions": [{"atom": "N", "its_metals_(and_how_many_O_each_has)": "Zn at 1.93 Å (3 O), In at 2.07 Å (3 O), In at 2.12 Å (4 O)", "Bader_charge_e": -1.1, "spin": 0.77}], "atoms_with_at_least_0.1_of_the_hole's_spin": [{"atom": "N", "its_metals_(and_how_many_O_each_has)": "Zn at 1.93 Å (3 O), In at 2.07 Å (3 O), In at 2.12 Å (4 O)", "Bader_charge_e": -1.1, "spin": 0.77, "is_the_defect's_own_atom": true}], "from_the_chosen_site_Å": 0.28, "film's_change": {"furthest_move": "Zn by 0.27 Å"}, "atoms_within_3.5_Å_xyz": "N 0.00 0.00 0.00; Zn 0.36 1.81 0.56; In -1.75 -0.70 -0.86; In 1.77 -1.14 -0.23; O 2.01 -0.41 1.78; O 0.45 2.12 -1.66; Zn 0.32 -0.73 2.73; O 1.75 -0.64 -2.36; O 0.87 -3.02 -0.22; O -1.56 -0.32 2.72; O -1.31 2.82 0.67; O -3.30 0.21 0.25; Ga 1.24 1.04 -2.95; O 2.04 2.55 1.04", "formation_energy_eV": {"r²SCAN": 4.52, "HSE06": 4.59, "DD-PBE0": 4.59, "HISS": 4.65, "HSE06, relaxed": 4.58}}, {"charge": "−1", "starting_structures": "22", "it_is": "a nitride ion", "its_anions": [{"atom": "N", "its_metals_(and_how_many_O_each_has)": "Zn at 1.93 Å (3 O), Zn at 1.97 Å (3 O), In at 2.04 Å (3 O), In at 2.09 Å (4 O)", "Bader_charge_e": -1.49}], "from_the_chosen_site_Å": 0.04, "film's_change": {"furthest_move": "Zn by 0.42 Å", "bonds_broken": "1 Zn–O"}, "atoms_within_3.5_Å_xyz": "N 0.00 0.00 0.00; Zn 0.40 1.87 0.21; Zn 0.09 -0.63 1.87; In -1.65 -0.54 -1.07; In 1.79 -0.97 -0.47; O 2.11 -0.28 1.60; O 0.48 2.30 -1.91; O -1.67 -0.18 2.57; O 0.94 -2.89 -0.47; O 1.77 -0.48 -2.60; O -1.27 2.94 0.44; O -3.26 0.37 0.00; O 2.03 2.70 0.80", "its_own_atoms'_wavenumbers_cm⁻¹": [710, 586, 492], "highest_filled_Kohn–Sham_level,_where_it's_over_the_valence_edge_and_lies_at_the_defect,_from_the_conduction_edge_eV": {"r²SCAN": -0.64, "HSE06": -1.61, "DD-PBE0": -2.35, "HISS": -2.4, "HSE06, relaxed": -1.67}, "formation_energy_eV": {"r²SCAN": 4.12, "HSE06": 3.91, "DD-PBE0": 3.59, "HISS": 3.69, "HSE06, relaxed": 3.87}, "of_which_the_images'_correction_in_r²SCAN_eV": 0.11, "to_add_for_a_free_energy_eV": {"against": "1 bar of N₂ and 0.2 bar of O₂", "100 °C": -0.04}}], "between_the_charges'_forms_in_r²SCAN_Å": {"+1 and 0": 1.5, "+1 and −1": 1.8, "0 and −1": 0.3}, "levels_from_the_conduction_edge_eV": {"(+1/−1)": {"r²SCAN": -0.44, "HSE06": -0.64, "DD-PBE0": -0.97, "HISS": -1.09, "HSE06, relaxed": -0.67}, "(+1/0)": {"r²SCAN": -0.47, "HSE06": -0.6, "DD-PBE0": -0.94, "HISS": -1.22, "HSE06, relaxed": -0.62}, "(0/−1)": {"r²SCAN": -0.41, "HSE06": -0.68, "DD-PBE0": -1.0, "HISS": -0.96, "HSE06, relaxed": -0.72}}, "those_levels_over_the_valence_edge_eV": {"(+1/−1)": {"r²SCAN": 0.67, "HSE06": 1.52, "DD-PBE0": 1.94, "HISS": 1.94, "HSE06, relaxed": 1.55}, "(+1/0)": {"r²SCAN": 0.64, "HSE06": 1.56, "DD-PBE0": 1.97, "HISS": 1.81, "HSE06, relaxed": 1.6}, "(0/−1)": {"r²SCAN": 0.7, "HSE06": 1.48, "DD-PBE0": 1.91, "HISS": 2.07, "HSE06, relaxed": 1.5}}, "correlation_energy_U,_the_second_electron's_level_less_the_first's_eV": {"r²SCAN": 0.06, "HSE06": -0.08, "DD-PBE0": -0.06, "HISS": 0.26, "HSE06, relaxed": -0.1}, "stablest_of_these_charges_at_the_conduction_edge,_before_any_hop": {"r²SCAN": "−1", "HSE06": "−1", "DD-PBE0": "−1", "HISS": "−1", "HSE06, relaxed": "−1"}, "those_methods_agree_on_it": true, "formation_energy_of_this_site's_bare_vacancy,_before_any_settling_elsewhere,_by_charge_eV": {"+2": {"r²SCAN": 2.49, "HSE06": 2.59, "DD-PBE0": 3.27, "HISS": 3.7, "HSE06, relaxed": 2.66}, "0": {"r²SCAN": 3.0, "HSE06": 2.83, "DD-PBE0": 2.86, "HISS": 3.3, "HSE06, relaxed": 2.83}}, "energy_of_filling_it_from_½N₂,_with_electrons_at_the_conduction_edge_eV": {"from charge 0 to −1": {"r²SCAN": 1.12, "HSE06": 1.07, "DD-PBE0": 0.73, "HISS": 0.39, "HSE06, relaxed": 1.03}, "from charge +2 to −1": {"r²SCAN": 1.63, "HSE06": 1.32, "DD-PBE0": 0.32, "HISS": -0.01, "HSE06, relaxed": 1.2}}, "note_on_the_runs": "A run of rough relaxations has up to four, with the time of all and the steps of the longest.", "run_times": ["rough r²SCAN relaxations of a search, in our DFT code, 25 runs (162 atoms): 81 to 1,449 s each on 4 vCPUs (AMD EPYC, Intel Xeon).", "relaxations with a learned potential, and not DFT, 2 runs (162 atoms): 6 to 8 s each on one shared H100.", "r²SCAN relaxation and single point, in our DFT code, 3 runs (162 atoms): 257 to 430 s each on 8 vCPUs (AMD EPYC 9755).", "single points in HSE06, DD-PBE0, HISS, with the search for lower states, in our DFT code, 3 runs (162 atoms): 39 to 95 s each on one H100.", "HSE06 relaxation and single point, in our DFT code, 3 runs (162 atoms): 22 to 43 s each on one H100.", "r²SCAN force constants by finite differences, in our DFT code, 3 runs (162 atoms): 160 to 702 s each on 8 vCPUs (AMD EPYC, AMD EPYC 9755).", "the molecule N₂ in each method, with its modes, in our DFT code (2 atoms): 102 s on 8 vCPUs (AMD EPYC).", "the molecule O₂ in each method, in our DFT code (2 atoms): 66 s on one H200.", "rough r²SCAN relaxations of a search, in our DFT code (162 atoms): 46 s on 8 vCPUs (AMD EPYC).", "r²SCAN relaxation and single point, in our DFT code (162 atoms): 17 s on one H200.", "single points in HSE06, DD-PBE0, HISS, with the search for lower states, in our DFT code (162 atoms): 48 s on one H200.", "HSE06 relaxation and single point, in our DFT code (162 atoms): 26 s on one H200.", "single points in r²SCAN, HSE06, DD-PBE0, HISS, with the search for lower states, in our DFT code (162 atoms): 128 s on one H200.", "single points in HSE06, with the search for lower states, in our DFT code (162 atoms): 34 s on one H200."]}